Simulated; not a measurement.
{"formula": "BaV2(P2O7)2", "space_group": "P-1", "property": "electric field gradients and quadrupole couplings", "method": {"name": "r²SCAN+U (U = 1 eV on V)", "program": "dft", "known_error": "In our tests on 74 crystals, none a known magnet or with a U, 83 quadrupole couplings lay typically 10% from the measured ones, but small ones can be far off, and in four salts with nearly degenerate d orbitals Fe's Mössbauer splittings were mostly 1.6 to 3 times too large."}, "notes": ["The gradients are for atoms at rest. Vzz is the tensor's principal value of largest size. A coupling is the size of eQVzz/h, for the isotope's tabulated quadrupole moment Q (Stone, IAEA, INDC(NDS)-0833, 2021). A site's number counts its element's sites in the structure's order.", "The gradients are those of the magnetic state, whose order, uneven filling of the orbitals or slight distortion can give a site a gradient or an asymmetry that the structure's symmetry forbids. Where it makes a site's atoms differ, the largest is given. An NQR line leaves out the hyperfine field of that order, which would split it.", "The remaining notes are on the crystal's structure and ground state.", "In our tests on oxides, the gap in r²SCAN with a U missed measured ones by 0.5 eV on average, and was about as often too wide as too narrow.", "r²SCAN+U can choose the wrong magnetic order, or give one to a crystal that really has none."], "caution": "The crystal's structure or ground state is in some doubt; see the notes after the results.", "structure": {"cell": {"a": 6.157, "b": 6.31, "c": 7.911, "alpha": 96.44, "beta": 101.25, "gamma": 105.71}, "sites": [["Ba", "1a", 0, 0, 0], ["V", "2i", 0.3788, 0.6945, 0.2296], ["P", "2i", 0.1855, 0.47, 0.8096], ["P", "2i", 0.4791, 0.2467, 0.334], ["O", "2i", 0.0626, 0.6764, 0.2612], ["O", "2i", 0.2175, 0.6462, 0.9674], ["O", "2i", 0.2611, 0.6011, 0.6589], ["O", "2i", 0.3107, 0.3609, 0.2429], ["O", "2i", 0.3356, 0.3144, 0.8463], ["O", "2i", 0.4326, 0.0233, 0.2175], ["O", "2i", 0.4719, 0.2314, 0.5209]], "relaxed_in": "r²SCAN+U (U = 1 eV on V)", "starting_structure": "a calculated one from the Materials Project"}, "values": {"sites": {"Ba": {"Vzz_1e21_V_per_m2": 14.1, "asymmetry": 0.67, "isotope": "137Ba", "quadrupole_coupling_size_MHz": 80.6, "highest_NQR_line_MHz": 43.2}, "V": {"Vzz_1e21_V_per_m2": -8.38, "asymmetry": 0.24, "Vzz_axis": "at 66° to its shortest bond (to O)", "isotope": "51V", "quadrupole_coupling_size_MHz": 10.5, "highest_NQR_line_MHz": 2.25}, "P1": {"Vzz_1e21_V_per_m2": 4.24, "asymmetry": 0.17}, "P2": {"Vzz_1e21_V_per_m2": 5.28, "asymmetry": 0.19}, "O1": {"Vzz_1e21_V_per_m2": 9.21, "asymmetry": 0.09, "isotope": "17O", "quadrupole_coupling_size_MHz": 5.7, "highest_NQR_line_MHz": 1.71}, "O2": {"Vzz_1e21_V_per_m2": 9.15, "asymmetry": 0.41, "isotope": "17O", "quadrupole_coupling_size_MHz": 5.66, "highest_NQR_line_MHz": 1.65}, "O3": {"Vzz_1e21_V_per_m2": 12.7, "asymmetry": 0.54, "isotope": "17O", "quadrupole_coupling_size_MHz": 7.88, "highest_NQR_line_MHz": 2.25}, "O4": {"Vzz_1e21_V_per_m2": 8.84, "asymmetry": 0.48, "isotope": "17O", "quadrupole_coupling_size_MHz": 5.47, "highest_NQR_line_MHz": 1.58}, "O5": {"Vzz_1e21_V_per_m2": 8.62, "asymmetry": 0.39, "isotope": "17O", "quadrupole_coupling_size_MHz": 5.34, "highest_NQR_line_MHz": 1.56}, "O6": {"Vzz_1e21_V_per_m2": 9.26, "asymmetry": 0.05, "isotope": "17O", "quadrupole_coupling_size_MHz": 5.73, "highest_NQR_line_MHz": 1.72}, "O7": {"Vzz_1e21_V_per_m2": 9.89, "asymmetry": 0.28, "isotope": "17O", "quadrupole_coupling_size_MHz": 6.12, "highest_NQR_line_MHz": 1.81}}}, "ground_state": {"method": "r²SCAN+U", "program": "dft", "energy_above_hull_meV_per_atom": 0, "magnetic_order": "ferromagnetic", "kind_of_order_is_decided_in_this_method": false}, "notes_on_the_results": {"notes": ["By Löwdin's projections, V's d orbitals hold 3.14 electrons, and dxy + dx²−y² − (dxz + dyz)/2 − dz² is −0.60, with z along the axis of Vzz. These counts move charge from anions to cations, so they compare only between sites with like neighbours, and to about 0.03 electron. A positive imbalance makes Vzz more positive, but uneven p orbitals, which aren't counted, often outweigh it.", "The remaining notes are on the crystal's structure and ground state.", "The magnetic order is undecided, since the lowest states are too close to rank with confidence.", "The gap depends on the order: in r²SCAN+U and on the same k-points, another state, with opposed spins and no net moment, has a gap that is 0.18 eV wider.", "The electrons with a U may settle in several states, and this is the lowest that a search found in this cell."]}, "run_times": {"this_property": ["r²SCAN+U single point with electric field gradients (21 atoms, 144 k-points, spin-polarised): 28 s on 16 vCPUs (AMD EPYC).", "r²SCAN+U single point (21 atoms, 144 k-points, spin-polarised): 97 s on 16 vCPUs (AMD EPYC).", "Together these used 33 vCPU-minutes."]}}